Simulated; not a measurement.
{"formula": "Nb3Rh2Au", "space_group": "P4/mmm", "property": "Mössbauer parameters", "of": {"nucleus": "197Au"}, "method": {"name": "r²SCAN", "program": "dft", "known_error": "Those of linear gold(I) were 11 to 38% too small, and those of square-planar gold(III) up to 1.9 mm/s off, most of all where the measured one is near zero."}, "notes": ["Spin–orbit coupling is left out, which can move the gradients at and beside Au. In our tests it moved some heavy elements' by next to nothing, and Bi's in Bi₂Se₃ by over half.", "The line was fitted to shifts from −1.47 to +2.45 mm/s, so one outside that range may be further off."], "values": {"sites": {"Au": {"isomer_shift_mm_per_s": null, "quadrupole_splitting_mm_per_s": -2.08, "Vzz_1e21_V_per_m2": -19.6, "asymmetry": 0, "Vzz_axis": "along c"}}}, "structure": {"cell": {"a": 2.841, "c": 12.042}, "sites": [["Nb", "1a", 0, 0, 0], ["Nb", "2g", 0, 0, 0.3193], ["Rh", "2h", 0.5, 0.5, 0.1619], ["Au", "1d", 0.5, 0.5, 0.5]], "relaxed_in": "r²SCAN", "starting_structure": "a calculated one from the Alexandria database"}, "ground_state": {"method": "r²SCAN", "program": "dft", "energy_above_hull_meV_per_atom": 13, "magnetic_order": "none"}, "notes_on_the_results": {"notes": ["The parameters are for atoms at rest. Velocities are for the γ ray of 77.3 keV. The splitting has the sign of eQVzz, for the ground level's tabulated quadrupole moment Q of +547 mb (Stone, IAEA, INDC(NDS)-0833, 2021).", "At Au the isomer shift comes out as +3.74 mm/s.", "By Löwdin's projections in the DFT code, Au's d orbitals hold 9.55 electrons, and dxy + dx²−y² − (dxz + dyz)/2 − dz² is +0.04, with z along the axis of Vzz. These counts move charge from anions to cations, so they compare only between sites with like neighbours, and to about 0.03 electron. A positive imbalance makes Vzz more positive, but uneven p orbitals, which aren't counted, often outweigh it.", "The isomer shift is against a source in Pt, from the density at the nucleus by a straight line that is fitted to the measured shifts of 12 sites. It misses those by nearly a fifth of their range, so the shift isn't given as a value."]}, "run_times": {"this_property": ["r²SCAN single point with electric field gradients (6 atoms, 4,000 k-points): 85 s on 4 vCPUs (Intel Xeon).", "r²SCAN single point with electric field gradients on a coarser k-mesh as a check (6 atoms, 1,936 k-points): 40 s on 4 vCPUs (Intel Xeon).", "r²SCAN single point (6 atoms, 864 k-points): 17 s on 4 vCPUs (AMD EPYC).", "Together these used 9.5 vCPU-minutes."]}}